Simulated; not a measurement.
{"formula": "NaLiNpBr6", "space_group": "P-31c", "property": "magnetic ground state among collinear orders", "method": {"name": "r²SCAN+rVV10", "program": "dft", "known_error": "On compounds of Ce, Yb and the actinides in our tests, it told rightly whether a magnet has a net moment or is an antiferromagnet in 29 of 41, and gave moments to 30 of 43 that have no magnetic order."}, "notes": ["The moments are spins alone, and a site's is that within a sphere whose radius is about 0.4 of its atom's shortest bond.", "The values with spin–orbit coupling rest on a further run, with no atom moved and the spins started along c. All the others leave it out. A small change in an actinide's spin doesn't show that the coupling matters little.", "A partly filled 5f shell has several states in r²SCAN, and a calculation can end in one that is up to 0.1 eV per atom above the lowest, with another gap and another ranking of the magnetic orders.", "The moments on neptunium are the spins alone, without the orbital moment, which opposes the spin and is usually as large or larger. The real moments on neptunium, and their order, may be quite different, or they may vanish.", "r²SCAN puts the filled 5f levels of neptunium too high and the empty ones too low, so the real gap may be much wider than r²SCAN's, as it was by 1.5 to 2 eV in our tests of three dioxides.", "With spin–orbit coupling a gap in r²SCAN+rVV10 is usually too narrow, so it needn't be nearer the real one than the gap without."], "caution": "Some of these results are doubtful; see the notes after them.", "values": {"magnetic_order": "antiferromagnetic", "kind_of_order_is_decided_in_this_method": false, "net_moment_μB_per_formula_unit": 0.0, "site_moments_μB": {"Np": [2.97, -2.97]}, "with_spin_orbit": {"sizes_of_spin_moments_μB": {"Np": 2.82}}, "without_it_on_the_same_k_points": {"sizes_of_spin_moments_μB": {"Np": 2.97}}, "list_of_orders": [{"order": "the ground state's order (spins opposed in 2/3 of the Np–Np pairs at 6.91 Å and half at 7.63 Å)", "energy_meV_per_magnetic_atom": -191}, {"order": "spins opposed in none of the Np–Np pairs at 6.91 Å and half at 7.63 Å", "energy_meV_per_magnetic_atom": -191}, {"order": "spins opposed in none of the Np–Np pairs at 6.91 Å and all at 7.63 Å", "energy_meV_per_magnetic_atom": -95}, {"order": "spins opposed in 2/3 of the Np–Np pairs at 6.91 Å and 1/3 at 7.63 Å", "energy_meV_per_magnetic_atom": -26}, {"order": "parallel spins", "energy_meV_per_magnetic_atom": 0}]}, "structure": {"cell": {"a": 6.931, "c": 12.917}, "sites": [["Na", "2b", 0, 0, 0], ["Li", "2c", "1/3", "2/3", 0.25], ["Np", "2d", "2/3", "1/3", 0.25], ["Br", "12i", -0.0039, 0.3487, 0.6283]], "relaxed_in": "r²SCAN+rVV10", "starting_structure": "a calculated one from the Alexandria database"}, "ground_state": {"method": "r²SCAN+rVV10", "program": "dft", "energy_above_hull_meV_per_atom": 0}, "notes_on_the_results": {"notes": ["By their coarse meshes of k-points, the list's energies can be several meV off.", "The magnetic order is undecided, since the states that were compared may fill their orbitals differently. The values are for the one that ends lowest. Spins are opposed in 2/3 of the Np–Np pairs at 6.93 Å and in half at 7.60 Å. The spins form (101) layers 0.9 to 4.5 Å apart, two up and two down. With its spins parallel, the net moment is 3.00 μB per formula unit, which counts the spin outside the spheres too.", "This is the lowest state found from eight collinear starts. The list's distances and energies, per Np, are from rougher runs with fewer k-points, on the structure relaxed from parallel spins. With the two compared states relaxed and with the full k-points, this state lies 195 meV per Np below parallel spins. The list leaves out further states, from −25 up.", "The starting structure's symmetry leaves electrons in a partly filled degenerate level, which this order's lower symmetry splits. Parallel spins weren't found with it split alike, so the difference between the two isn't a coupling of spins alone.", "Spin–orbit coupling, which the search of orders leaves out, splits an f shell's levels by itself, so the real crystal may gain nothing by distorting.", "The ground state's band edges weren't searched for again with spin–orbit coupling, so its gap with that may be too wide."]}}